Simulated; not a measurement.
{"formula": "V5Al", "space_group": "Cmmm", "property": "orbital make-up of the electronic states", "method": {"name": "r²SCAN, with Löwdin's projections of the states", "program": "our DFT code", "known_error": "In our tests on 61 crystals, our DFT code and VASP agreed within 0.05 eV on a centre and 1 point on a share nine times in ten, but another choice of orbitals often changes a share by 10 to 60% of itself, and typically moves a centre by 0.1 eV, or by 0.3 for an early metal's d and 0.7 for a metal's p."}, "notes": ["Our DFT code projects the states on free atoms' orbitals, made orthogonal by Löwdin's method, and our own script averages over energy, so counts and shares are approximate.", "A shell's centre is the mean energy of the middle 80% of its filled states, over all its element's atoms, and its marks are the means around their 10% and 90% points. Its count includes its share of the bonds, so a formally empty shell has one too.", "Energies are from the Fermi level, and states are counted down to −17 eV. A shell may have gaps between its marks, so its centre is a mean and needn't be a level. Weight in a distant band can pull a mark far out, and the centre too.", "Densities of states are of both spins, and are converged to about 5%, except beside narrow peaks and in dips. Those at the Fermi level are averaged over about 0.1 eV, so beside a steep edge they take in its tail.", "The rest of the states lies in shells that aren't named, such as most elements' outer s, or in no orbital, as between the atoms. Most metals' empty p shells aren't projected on, so their neighbours' counts and shares take in part of that weight.", "The remaining notes are on the crystal's structure and ground state.", "r²SCAN's large moments on V made several metals' volumes over 5% too large in our tests."], "caution": "The crystal's structure or ground state is in some doubt; see the notes after the results.", "values": {"filled_shells": {"V 3d": {"electrons_per_atom": 3.9, "centre_eV": -1.68, "lower_mark_eV": -3.2, "upper_mark_eV": -0.5}, "Al 3p": {"electrons_per_atom": 2.6, "centre_eV": -2.85, "lower_mark_eV": -5.6, "upper_mark_eV": -0.8}}, "states_at_the_fermi_level_per_eV_per_atom": 0.79, "mean_states_per_eV_per_atom_in_ranges_from_the_fermi_level": {"−1.5 to 0 eV": 1.22, "−0.3 to 0 eV": 0.68, "0 to 0.3 eV": 0.96, "0 to 1.5 eV": 0.94}, "shares_at_the_fermi_level_percent": {"V 3d": 91, "Al 3p": 2, "the rest": 7}, "states_at_the_fermi_level_per_eV_per_atom_of_its_element": {"V 3d": 0.86, "Al 3p": 0.1}}, "structure": {"cell": {"a": 4.317, "b": 12.662, "c": 3.062}, "sites": [["V", "2a", 0, 0, 0], ["V", "4i", 0, 0.3234, 0], ["V", "4j", 0, 0.1627, 0.5], ["Al", "2c", 0.5, 0, 0.5]], "relaxed_in": "r²SCAN", "starting_structure": "a calculated one from the Open Quantum Materials Database"}, "ground_state": {"method": "r²SCAN", "program": "our DFT code", "energy_above_hull_meV_per_atom": 32, "magnetic_order": "antiferromagnetic"}, "notes_on_the_results": {"notes": ["Within 1.5 eV of the Fermi level the density of states, per eV and atom and averaged over about 0.1 eV, is highest (1.78) at −1.25 eV. It stays above half of that from −2.18 to −0.53 eV. Within 1.5 eV of the Fermi level it is lowest (0.57) at −0.30 eV.", "The remaining notes are on the crystal's structure and ground state.", "Only some starts reach its moments, and DFT often gives such a metal moments that the real one lacks, so this one's may not be real."]}, "run_times": {"this_property": ["Our DFT code, r²SCAN single point with density of states (12 atoms, 9×9×9 k-mesh, 16×16×16 k-mesh for the density of states, spin-polarised): 94 s on 16 vCPUs (AMD EPYC)."]}}